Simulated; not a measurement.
{"formula": "Hf7TiO16", "space_group": "P1", "property": "point defect", "of": {"defect": "Ti vacancy"}, "method": {"name": "HSE06 supercell at one k-point, with the atoms held where r²SCAN left them after a search in PBEsol, and corrected for its size", "program": "VASP 6.6.1, with our DFT code for the band gap and the permittivities, and pydefect 0.10.1 for the correction", "known_error": "This sort of defect wasn't checked systematically, but donors' levels deeper than 0.1 eV were 0.3 eV from measured ones on average, and anion vacancies' 0.5 eV; it binds localised holes less deeply than our study in r²SCAN, by up to 2 eV in the widest gaps."}, "notes": ["Charges from +4 to −4 were calculated, in a supercell of 96 atoms whose images lie 10.1 Å apart. There, at one mean-value k-point, away from Γ, VASP relaxed 93 defect structures with PBEsol, and then, with r²SCAN, the best at each charge that the defect held. A relaxation stops, often at its first step in the second functional, once it is predicted to gain under 4 meV more in the first or 8 meV in the second, and that gain is counted. One that runs out of steps may have up to 50 meV left. The size correction (after Kumagai and Oba) uses a static permittivity of 22 to 30 by axis.", "Only the nearest neighbours are listed, so longer bonds may be left out.", "In such a compound of Ti, HSE06's gap may be too wide as well as too narrow, and the levels' depths err with it.", "The remaining notes are on the crystal's structure and ground state.", "In a wide-gap oxide of Ti, V, Nb, Ta, Mo or W, the gap in r²SCAN is typically 0 to 15% below the measured edge of absorption, by our tests."], "caution": "Some of these results are doubtful; see the notes after them.", "structure": {"cell": {"a": 7.06, "b": 7.124, "c": 7.235, "alpha": 118.87, "beta": 119.17, "gamma": 90.49}, "sites": [["Hf", "1a", 0, 0, 0], ["Hf", "1a", 0.0075, 0.5163, 0.0634], ["Hf", "1a", 0.0269, 0.5351, 0.5632], ["Hf", "1a", 0.4781, 0.4805, 0.4979], ["Hf", "1a", 0.4913, 0.5043, 0.9958], ["Hf", "1a", 0.5164, 0.0303, 0.5565], ["Hf", "1a", 0.9709, 0.9864, 0.4948], ["Ti", "1a", 0.5167, 0.0335, 0.071], ["O", "1a", 0.0901, 0.3517, 0.2545], ["O", "1a", 0.1578, 0.5201, 0.8902], ["O", "1a", 0.1704, 0.915, 0.8098], ["O", "1a", 0.2937, 0.1664, 0.6597], ["O", "1a", 0.3516, 0.706, 0.3921], ["O", "1a", 0.3646, 0.1249, 0.3001], ["O", "1a", 0.3793, 0.6273, 0.7487], ["O", "1a", 0.4819, 0.3355, 0.1593], ["O", "1a", 0.5891, 0.8594, 0.2433], ["O", "1a", 0.6491, 0.0246, 0.9026], ["O", "1a", 0.6568, 0.4096, 0.7998], ["O", "1a", 0.8001, 0.6686, 0.6678], ["O", "1a", 0.8363, 0.2129, 0.3938], ["O", "1a", 0.8638, 0.6293, 0.3029], ["O", "1a", 0.8755, 0.1294, 0.7555], ["O", "1a", 0.9851, 0.8443, 0.1669]], "relaxed_in": "r²SCAN", "starting_structure": "an ordered model of a disordered alloy, made by putting other elements into a structure from the Materials Project or the Crystallography Open Database and relaxing it with the learned potential PET-OMat"}, "values": {"host_band_gap_eV": 4.75, "stable_charges": null, "transition_levels": [{"charges": "+3/0", "above_valence_band_eV": null, "below_conduction_band_eV": null}, {"charges": "0/-1", "above_valence_band_eV": 1.8, "below_conduction_band_eV": 2.95}, {"charges": "-1/-2", "above_valence_band_eV": null, "below_conduction_band_eV": null}, {"charges": "-2/-4", "above_valence_band_eV": null, "below_conduction_band_eV": null}]}, "ground_state": {"method": "r²SCAN", "program": "our DFT code", "energy_above_hull_meV_per_atom": 38, "magnetic_order": "none"}, "notes_on_the_results": {"notes": ["VASP then ran HSE06 on nine of the defect's structures and on the perfect cell, with the atoms held. Those are the states that were stable in r²SCAN or might become so, and the hybrid hasn't tested any other charge. The valence-band top is the perfect cell's highest level, moved by r²SCAN's step from its k-point to the true top, and the gap of 4.7 eV is HSE06's by our DFT code. These values leave out spin–orbit coupling, which hardly changes the ground state's gap.", "The study in r²SCAN has these doubts. The closed shell at a charge of −2 came out unstable beside a stable open one, from whose structure it wasn't started. So a lower form or spin of it may have been missed, and its energy and levels aren't settled. There is only a bound on the energy at a charge of +2, so the levels on either side aren't settled. By this method a hole also traps itself in the perfect crystal, by 0.65 eV, so no more than the rest of its depth binds it to the defect. The hybrid ran only on its structures, so a level beside a charge of −2 isn't settled here either.", "As the Fermi level rises through the gap, the defect's charge seems to go from +3 to 0, then −1, then −2, then −4. (+3/0) isn't settled: at a charge of +2, a further electron may well be held like the one before it, but this method can't show by how much. Whatever that state's energy, the charges +3 and +1 cross 1.20 eV above the valence-band top and 3.55 eV below the conduction-band bottom. The charge of 0 may not be stable at all, since the state at a charge of +2 may lie lower. (0/−1) lies 1.80 eV above the valence-band top and 2.95 eV below the conduction-band bottom. (−1/−2) isn't settled, and came out 1.87 eV above the valence-band top and 2.88 eV below the conduction-band bottom. (−2/−4) isn't settled, and came out 1.93 eV above the valence-band top and 2.81 eV below the conduction-band bottom. It takes more than one electron at once (negative U), and there the charge −3 lies 0.10 eV higher.", "Counting from the valence-band top, the study from r²SCAN's energies, in the same gap, has (+3/+1) unsettled at 1.07 eV; (+1/0) at 1.09 eV; (0/−1) at 1.58 eV; (−1/−3) at 1.72 eV; (−3/−4) at 1.90 eV. That study's energy at a charge of −3 isn't plain r²SCAN's, whose self-interaction tends to spread a carrier. The trapped hole's energy is taken from its orbital, as calculated in the same structure without that carrier. Not all of that study's levels are settled.", "At a charge of −4, its 6 nearest O (at first 1.84 to 2.24 Å away) move by 0.1 to 0.4 Å outwards. At a charge of −2, its 6 nearest O (at first 1.84 to 2.24 Å away) move by up to 0.5 Å outwards and 0.3 Å inwards, and two O have formed a bond of 1.49 Å. At a charge of −1, with one unpaired electron and 91% of the atoms' spin on two O, one O atom nearby moves 1.0 Å, and then has 1 O at 1.37 Å, while one other O atom moves 0.7 Å away from the site. At a charge of 0, one O atom nearby moves 1.6 Å, into the empty site, and then has 2 O at 1.48 Å. At a charge of +3, with one unpaired electron and 84% of the atoms' spin on two O, one O atom nearby moves 2.8 Å, into the empty site, and then has 2 O at 1.32 to 1.40 Å, and 5 atoms have between them formed 3 O–O bonds of 1.32 to 1.49 Å.", "At a charge of −1, HSE06 leaves a force of 1.5 eV/Å, net of any in the perfect cell, on an atom, so that state might gain up to some tenths of an eV by relaxing. With self-interaction taken out, the study in r²SCAN traps a hole 1.90 eV from the valence-band top, at a charge of −3. Methods can differ by half an eV or more on such a carrier, even on one structure.", "At a charge of −1 at least one starting structure didn't settle, or rearranged the whole cell, and is left out. At a charge of −2 or above, the vacancy's holes can bond the anions around it in many ways. So further starting structures brought those anions together, or moved one towards the empty site. The most promising new structures, if any, were also relaxed in r²SCAN, and count where it finds them clearly lower. A still lower one isn't ruled out.", "These further numbers aren't settled. By HSE06's own states, at +4, +3, +1, 0, −1, −2, −3 and −4, (+3/0) lies 1.15 eV above the valence-band top."]}, "run_times": {"this_property": ["Our DFT code, r²SCAN single point (24 atoms, 48 k-points): 14 s on 16 vCPUs (AMD EPYC).", "Our DFT code, HSE06 single point with band energies (24 atoms, 3×3×3 k-mesh, bands at 2 k-points): 3.2 min on 16 vCPUs (AMD EPYC).", "Our DFT code, r²SCAN single point with band energies (24 atoms, 4×4×4 k-mesh, bands at 4 k-points): 16 s on 16 vCPUs (AMD EPYC).", "Our DFT code, r²SCAN DFPT Γ-point phonons, permittivity and Born charges with their ground state (24 atoms, 48 k-points, further k-points of its own for the field's response): 3.3 min on 16 vCPUs (AMD EPYC).", "pydefect, finite-size charge corrections, 100 runs: 2 to 6 s each on 4 vCPUs, summing to 4.2 min.", "Its runs, timed or not, include those on the perfect crystal, and the semilocal search for the defect's structures."]}}